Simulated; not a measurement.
{"formula": "MnSiO3", "space_group": "P-1", "property": "dielectric response", "method": {"name": "r²SCAN+U (U = 1.7 eV on Mn) finite displacements for the vibrations and the Born charges, by forces and Berry phases, and HSE06 perturbation theory for the electronic permittivity, at 0 K, in its magnetic order and averaged over that order's domains", "program": "dft", "known_error": "In our tests of this method on magnetic insulators in which HSE06 gave a value, most of them with a U, the electronic permittivity was typically 5% from the measured one (12 crystals, whose mean errors reached 10%), and the static one typically 7% (15, many measured at room temperature, whose mean errors reached 21%)."}, "notes": ["Perturbation theory here doesn't take r²SCAN with spin, so the electronic permittivity is HSE06's, on the same structure.", "The indices and the reflectance, at normal incidence, hold well below the gap and above the vibrations, and the polarisability is by Clausius and Mossotti's relation. A single permittivity is a mean over directions, and the single index and the reflectance follow from the mean electronic permittivity. The principal indices are listed lowest first, and the birefringence is their spread.", "Tensors have x along a and y in the plane of a and b, and a Born tensor is that of the atom at its site's listed position, with a row for each direction of the field. An element's sites are numbered in the structure's order.", "The listed frequencies are harmonic, at Γ and transverse, with each degenerate set given once. Stability away from Γ wasn't calculated.", "The remaining notes are on the crystal's structure and ground state.", "In our tests on oxides of divalent Mn or Ni, the gap in r²SCAN with a U was mostly too narrow, by up to 1.8 eV.", "r²SCAN+U can choose the wrong magnetic order, or give one to a crystal that really has none."], "caution": "The crystal's structure or ground state is in some doubt; see the notes after the results.", "values": {"static_permittivity": 9.02, "electronic_permittivity": 2.99, "ionic_permittivity": 6.02, "refractive_index": 1.73, "principal_refractive_indices": [1.725, 1.727, 1.739], "birefringence": 0.014, "reflectance_below_the_gap": 0.072, "electronic_polarisability_Å3_per_formula_unit": 5.55, "static_permittivity_tensor": [[9.08, 0.28, -0.05], [0.28, 8.68, -0.31], [-0.05, -0.31, 9.29]], "electronic_permittivity_tensor": [[2.98, 0.01, 0.01], [0.01, 2.99, 0.02], [0.01, 0.02, 3.01]], "born_charges_e": [{"site": "Mn1", "mean": 2.4, "tensor": [[2.46, -0.09, 0.11], [-0.09, 2.29, 0.11], [0.13, 0.08, 2.45]]}, {"site": "Mn2", "mean": 2.41, "tensor": [[2.34, -0.13, -0.04], [-0.13, 2.31, 0.02], [-0.05, 0.05, 2.58]]}, {"site": "Mn3", "mean": 2.35, "tensor": [[2.29, 0.02, 0.19], [0.05, 2.23, -0.02], [0.18, -0.01, 2.54]]}, {"site": "Mn4", "mean": 2.3, "tensor": [[2.29, -0.07, -0.15], [-0.07, 2.13, 0.07], [-0.15, -0.01, 2.49]]}, {"site": "Mn5", "mean": 2.38, "tensor": [[2.3, -0.02, 0.02], [-0.04, 2.6, 0.13], [0.02, 0.19, 2.23]]}, {"site": "Si1", "mean": 3.23, "tensor": [[3.06, 0.14, -0.23], [-0.04, 3.51, 0.1], [0.02, -0.07, 3.12]]}, {"site": "Si2", "mean": 3.23, "tensor": [[3.2, 0.03, 0.12], [-0.13, 3.27, -0.15], [0.08, -0.1, 3.21]]}, {"site": "Si3", "mean": 3.28, "tensor": [[3.19, -0.01, -0.19], [-0.07, 3.57, -0.06], [-0.03, 0.04, 3.08]]}, {"site": "Si4", "mean": 3.28, "tensor": [[3.36, 0.12, 0.24], [0.31, 3.09, 0.1], [-0.04, 0.24, 3.38]]}, {"site": "Si5", "mean": 3.22, "tensor": [[3.43, 0.17, 0.02], [0.42, 3.1, 0.08], [-0.13, -0.06, 3.13]]}, {"site": "O1", "mean": -1.9, "tensor": [[-2.1, -0.41, 0.16], [-0.34, -1.91, 0.04], [0.11, 0.02, -1.7]]}, {"site": "O2", "mean": -1.9, "tensor": [[-2.05, -0.24, 0.24], [-0.21, -1.92, 0.07], [0.23, 0.1, -1.74]]}, {"site": "O3", "mean": -1.84, "tensor": [[-1.2, 0.09, -0.04], [0.08, -2.4, 0.22], [-0.08, 0.26, -1.91]]}, {"site": "O4", "mean": -1.89, "tensor": [[-2.1, -0.32, 0.02], [-0.27, -1.98, -0.01], [-0.04, -0.05, -1.6]]}, {"site": "O5", "mean": -1.84, "tensor": [[-1.31, 0.11, 0.08], [0.17, -2.43, -0.05], [0.07, -0.07, -1.77]]}, {"site": "O6", "mean": -1.91, "tensor": [[-1.9, -0.32, 0.04], [-0.4, -2.06, 0.12], [0.11, 0.11, -1.75]]}, {"site": "O7", "mean": -1.85, "tensor": [[-1.27, 0.06, -0.17], [0.07, -2.25, 0.32], [-0.18, 0.33, -2.02]]}, {"site": "O8", "mean": -1.89, "tensor": [[-2.55, 0.09, -0.04], [0.13, -1.54, -0.03], [0, 0.03, -1.6]]}, {"site": "O9", "mean": -1.87, "tensor": [[-1.87, 0.56, 0.36], [0.58, -2.13, -0.42], [0.43, -0.53, -1.63]]}, {"site": "O10", "mean": -1.88, "tensor": [[-1.65, 0.06, -0.05], [0.06, -1.39, -0.3], [-0.1, -0.24, -2.61]]}, {"site": "O11", "mean": -1.83, "tensor": [[-1.96, -0.32, 0.08], [-0.42, -1.99, 0.28], [0.08, 0.29, -1.54]]}, {"site": "O12", "mean": -1.9, "tensor": [[-1.24, -0.1, -0.07], [-0.13, -1.45, -0.2], [-0.13, -0.18, -3.0]]}, {"site": "O13", "mean": -1.83, "tensor": [[-2.36, 0.01, -0.31], [0.01, -1.52, -0.26], [-0.29, -0.33, -1.61]]}, {"site": "O14", "mean": -1.87, "tensor": [[-2.18, 0.16, -0.64], [0.09, -1.27, 0.38], [-0.61, 0.5, -2.17]]}, {"site": "O15", "mean": -1.87, "tensor": [[-2.2, 0.4, 0.26], [0.36, -1.86, -0.54], [0.38, -0.59, -1.56]]}], "infrared_active_frequencies_cm-1": [64, 85, 104, 116, 122, 128, 132, 139, 149, 150, 160, 167, 177, 185, 190, 196, 203, 210, 221, 223, 234, 237, 242, 258, 264, 272, 285, 292, 299, 304, 317, 329, 341, 349, 359, 365, 377, 386, 408, 418, 428, 447, 452, 463, 475, 480, 488, 494, 508, 523, 548, 568, 651, 657, 689, 718, 729, 865, 880, 907, 915, 940, 952, 969, 976, 994, 1002, 1009, 1037, 1041, 1059, 1130], "permittivity_that_each_adds": [0.07, 0.33, 0.04, 0.21, 0.16, 0.18, 0.04, 0.1, 0.34, 0.28, 0.0, 0.06, 0.2, 0.08, 0.29, 0.04, 0.21, 0.55, 0.05, 0.05, 0.13, 0.15, 0.09, 0.04, 0.04, 0.31, 0.02, 0.02, 0.07, 0.01, 0.07, 0.02, 0.01, 0.01, 0.01, 0.0, 0.01, 0.2, 0.02, 0.0, 0.04, 0.2, 0.2, 0.07, 0.08, 0.03, 0.07, 0.03, 0.02, 0.01, 0.03, 0.03, 0.0, 0.04, 0.0, 0.01, 0.0, 0.03, 0.08, 0.01, 0.12, 0.07, 0.11, 0.02, 0.01, 0.05, 0.02, 0.02, 0.01, 0.08, 0.02, 0.02], "other_optical_frequencies_cm-1": [62, 77, 92, 98, 107, 113, 122, 126, 133, 138, 144, 153, 158, 161, 168, 173, 179, 192, 199, 202, 212, 219, 226, 233, 238, 247, 252, 256, 266, 270, 276, 295, 311, 320, 323, 328, 347, 356, 370, 381, 395, 403, 414, 429, 452, 463, 466, 473, 488, 499, 503, 507, 536, 547, 564, 657, 665, 680, 727, 743, 869, 884, 905, 926, 950, 970, 975, 983, 988, 997, 1014, 1022, 1034, 1050, 1124], "highest_polar_longitudinal_frequency_cm-1": 1152}, "measured": ["Measured: refractive index 1.73 (rhodonite, at 589 nm, single value for birefringent mineral).", "Measured: refractive index 1.724 (rhodonite, natural mineral).", "Measured: refractive index 1.733 (rhodonite, at 589 nm).", "Measured: size of the birefringence 0.014 (rhodonite, at 589 nm).", "Measured: size of the birefringence 0.013 (rhodonite, single crystal, at 589 nm).", "Measured: static permittivity 7.1 (rhodonite, natural mineral).", "Measured: static permittivity 7.1 (rhodonite)."], "structure": {"cell": {"a": 6.706, "b": 7.642, "c": 11.86, "alpha": 105.6, "beta": 92.3, "gamma": 94.4}, "sites": [["Mn", "2i", 0.0285, 0.1229, 0.1467], ["Mn", "2i", 0.1296, 0.316, 0.4455], ["Mn", "2i", 0.1851, 0.5089, 0.7292], ["Mn", "2i", 0.2004, 0.6986, 0.0278], ["Mn", "2i", 0.3464, 0.9657, 0.2925], ["Si", "2i", 0.1507, 0.076, 0.6538], ["Si", "2i", 0.2456, 0.2545, 0.9091], ["Si", "2i", 0.2989, 0.5486, 0.2662], ["Si", "2i", 0.3628, 0.7404, 0.5335], ["Si", "2i", 0.4967, 0.2237, 0.1226], ["O", "2i", 0.0426, 0.0441, 0.3187], ["O", "2i", 0.0587, 0.1544, 0.9587], ["O", "2i", 0.1063, 0.2515, 0.6107], ["O", "2i", 0.11, 0.4053, 0.2689], ["O", "2i", 0.1858, 0.4511, 0.9032], ["O", "2i", 0.1954, 0.5995, 0.5658], ["O", "2i", 0.2603, 0.6961, 0.1951], ["O", "2i", 0.2664, 0.7982, 0.8704], ["O", "2i", 0.2824, 0.9449, 0.5589], ["O", "2i", 0.2984, 0.1398, 0.7765], ["O", "2i", 0.339, 0.0696, 0.1435], ["O", "2i", 0.3897, 0.6762, 0.3932], ["O", "2i", 0.4196, 0.23, 0.3997], ["O", "2i", 0.4481, 0.2587, 0.9927], ["O", "2i", 0.484, 0.4265, 0.2161]], "relaxed_in": "r²SCAN+U (U = 1.7 eV on Mn)", "starting_structure": "a measured one from the Crystallography Open Database"}, "ground_state": {"method": "r²SCAN+U", "program": "dft", "energy_above_hull_meV_per_atom": 0, "magnetic_order": "ferrimagnetic", "kind_of_order_is_decided_in_this_method": false}, "notes_on_the_results": {"notes": ["Of the 6.02 that the ions add to the mean permittivity, 0.55 comes from the vibration at 210 cm⁻¹ (kinetic energy 52% Mn and 43% O). The lowest vibration that adds 0.1 or more is at 85 cm⁻¹ (70% Mn and 22% O), and adds 0.33. The polar vibrations' mean frequency, weighted by what each adds and taken over inverse squares, is 181 cm⁻¹. That leaves out those under 85 cm⁻¹, which together add only 0.07.", "The lowest optical vibration's kinetic energy is 64% Mn, 26% O and 10% Si, and the highest one's 81% O and 19% Si.", "The structure's symmetry forbids piezoelectricity.", "A comparison in PBEsol, with a U of 3.9 eV on Mn, on the crystal relaxed again, gave no result. One of its runs stopped before its end. That relaxation, and any run in PBEsol with phonons or Berry phases, count in this record's times, but not in its values.", "The remaining notes are on the crystal's structure and ground state.", "The magnetic order is undecided, since the lowest states are too close to rank with confidence.", "The gap depends on the order: in r²SCAN+U and on the same k-points, another state, with opposed spins and no net moment, has a gap that is 0.08 eV wider."]}, "run_times": {"this_property": ["r²SCAN+U finite-difference Γ-point phonons with their ground state (50 atoms, 18 k-points, spin-polarised): 3.4 h on 16 vCPUs (AMD EPYC).", "r²SCAN+U single point with Berry-phase polarisation, 301 runs (50 atoms, 24 k-points, spin-polarised): 2.9 to 6.1 min each on 16 vCPUs (AMD EPYC), summing to 24 h.", "HSE06 single point (50 atoms, 6 k-points, spin-polarised): 78 s on 16 vCPUs (AMD EPYC).", "HSE06 DFPT permittivity and Born charges with their ground state (50 atoms, 6 k-points, spin-polarised): 21 min on 32 vCPUs (AMD EPYC).", "PBEsol+U single point (50 atoms, 18 k-points, spin-polarised): 1.9 min on 4 vCPUs (Intel Xeon Platinum 8488C).", "PBEsol+U single point (50 atoms, 84 k-points, spin-polarised): 5 s on one H100 GPU.", "PBEsol+U relaxation (50 atoms, 18 k-points, spin-polarised, 6 steps): 5 s on one H100 GPU.", "PBEsol+U single point with band energies, 3 runs (50 atoms, 84 k-points, spin-polarised): from 89 s (bands at 15 k-points) to 2.7 min (bands at 96 k-points) on 16 vCPUs, summing to 6.4 min.", "PBEsol+U DFPT Γ-point phonons, permittivity and Born charges with their ground state, unfinished (50 atoms, 32 k-points, spin-polarised): 4.3 h on 16 vCPUs (AMD EPYC).", "Together these used 521 vCPU-hours and 11 s of an H100."]}}